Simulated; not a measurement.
{"formula": "La2RhAuC", "space_group": "P4/mmm", "property": "electric field gradients and quadrupole couplings", "method": {"name": "r²SCAN", "program": "dft", "known_error": "These runs use's own PAW data, which differ from the ground state's."}, "notes": ["The gradients are for atoms at rest. Vzz is the tensor's principal value of largest size. A coupling is the size of eQVzz/h, for the isotope's tabulated quadrupole moment Q (Stone, IAEA, INDC(NDS)-0833, 2021).", "Spin–orbit coupling is left out, which can move the gradients at and beside Au. In our tests it moved some heavy elements' by next to nothing, and Bi's in Bi₂Se₃ by over half."], "caution": "Some of these results are doubtful; see the notes after them.", "values": {"sites": {"La": {"Vzz_1e21_V_per_m2": -26.8, "asymmetry": 0.23, "isotope": "139La", "quadrupole_coupling_size_MHz": 133, "highest_NQR_line_MHz": 28.4}, "Rh": {"Vzz_1e21_V_per_m2": -23.2, "asymmetry": 0.0}, "Au": {"Vzz_1e21_V_per_m2": -5.88, "asymmetry": 0.0, "Vzz_axis": "along c", "isotope": "197Au", "quadrupole_coupling_size_MHz": 77.8, "highest_NQR_line_MHz": 38.9}, "C": {"Vzz_1e21_V_per_m2": -3.06, "asymmetry": 0.0}}}, "structure": {"cell": {"a": 5.357, "c": 3.87}, "sites": [["La", "2e", 0, 0.5, 0.5], ["Rh", "1a", 0, 0, 0], ["Au", "1c", 0.5, 0.5, 0], ["C", "1b", 0, 0, 0.5]], "relaxed_in": "r²SCAN", "starting_structure": "a calculated one from the Alexandria database"}, "ground_state": {"method": "r²SCAN", "program": "dft", "energy_above_hull_meV_per_atom": 67, "magnetic_order": "none"}, "notes_on_the_results": {"notes": ["By Löwdin's projections in the DFT code, Au's d orbitals hold 9.65 electrons, and dxy + dx²−y² − (dxz + dyz)/2 − dz² is +0.02, with z along the axis of Vzz. These counts move charge from anions to cations, so they compare only between sites with like neighbours, and to about 0.03 electron. A positive imbalance makes Vzz more positive, but uneven p orbitals, which aren't counted, often outweigh it.", "The gradient at Au is less sure than the known error says. Those of linear gold(I) were 11 to 38% too small, and those of square-planar gold(III) up to 1.9 mm/s off, most of all where the measured one is near zero.", "At La, Rh and C, a coarser mesh of k-points may change the gradient by up to a quarter, or by 0.04 × 10²¹ V/m² where it is small."]}, "run_times": {"this_property": ["r²SCAN single point with electric field gradients (5 atoms, 3,388 k-points): 58 s on 4 vCPUs (Intel Xeon).", "r²SCAN single point with electric field gradients on a coarser k-mesh as a check (5 atoms, 1,584 k-points): 52 s on 4 vCPUs (Intel Xeon).", "r²SCAN single point (5 atoms, 784 k-points): 27 s on 4 vCPUs (Intel Xeon).", "Together these used 9.1 vCPU-minutes."]}}